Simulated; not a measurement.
{"formula": "BaAg2GeSe2S2", "space_group": "C2", "property": "band gap under pressure", "method": {"name": "r²SCAN+rVV10, from cells of slightly less and more volume with the shape and atoms relaxed, at 0 K", "program": "dft", "known_error": "In our tests of r²SCAN on nine mostly stiff crystals without moments, the gap's dE/d ln V was on average 1.0 eV from the measured one and its dE/dP 7 meV per GPa, though a soft crystal's error per GPa can be many times that."}, "notes": ["The remaining notes are on the crystal's structure and ground state.", "r²SCAN+rVV10 puts Cu's and Ag's filled d levels too high, so such a compound's gap is typically 0.6 to 1.1 eV too narrow, and can close."], "values": {"gap_slope_with_pressure_meV_per_GPa": -33.3, "gap_slope_with_log_volume_eV": 1.33, "least_direct_gap_slope_with_log_volume_eV": 1.69, "hydrostatic_bulk_modulus_GPa": 40.0}, "structure": {"cell": {"a": 10.664, "b": 6.895, "c": 7.103, "beta": 130.57}, "sites": [["Ag", "4c", 0.1914, 0, 0.6772], ["Ba", "2a", 0, 0.9782, 0], ["Ge", "2b", 0, 0.5046, 0.5], ["Se", "4c", 0.1553, 0.3035, 0.8532], ["S", "4c", 0.1634, 0.6864, 0.4805]], "relaxed_in": "r²SCAN+rVV10", "starting_structure": "a calculated one from the Open Quantum Materials Database"}, "ground_state": {"method": "r²SCAN+rVV10", "program": "dft", "energy_above_hull_meV_per_atom": 4, "band_gap_eV": 0.74, "magnetic_order": "none"}, "notes_on_the_results": {"notes": ["With 2% less and more volume (steps of 0.02 in ln V), and the shape and atoms relaxed, the pressure changes by +0.85 and −0.75 GPa, which is a bulk modulus of 40.0 GPa. Each 1% of volume changes a by 0.52%, b by 0.01% and c by 0.48%, and the angles too.", "The r²SCAN+rVV10 gap changes by −24 meV when squeezed and by +29 meV when stretched, so dE/d ln V is 1.33 eV and dE/dP is −33.3 meV per GPa.", "The least direct gap changes by −31 meV when squeezed and by +37 meV when stretched, so its dE/d ln V is 1.69 eV and its dE/dP is −42.3 meV per GPa."]}, "run_times": {"this_property": ["r²SCAN+rVV10 relaxation in a fixed cell, 9 runs (8 atoms, 192 k-points): from 13 s (1 step) to 33 s (6 steps) on 16 vCPUs (AMD EPYC), summing to 3.3 min.", "r²SCAN+rVV10 single point with band energies, 3 runs (8 atoms, 5×5×5 k-mesh): from 12 s (bands at 59 k-points) to 14 s (bands at 51 k-points) on 16 vCPUs (AMD EPYC), summing to 40 s.", "Together these used 64 vCPU-minutes."]}}